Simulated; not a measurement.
{"formula": "Na2Se", "space_group": "Fm-3m", "property": "dielectric response", "method": {"name": "r²SCAN perturbation theory for the field, and r²SCAN+rVV10 finite displacements for the vibrations, at 0 K", "program": "dft", "known_error": "In our tests against measurements, in r²SCAN, electronic permittivities of main-group and closed-shell compounds were typically 4% too high (65 crystals), and static ones under 20 were 4% off (85, mostly measured at room temperature)."}, "notes": ["The indices and the reflectance, at normal incidence, hold well below the gap and above the vibrations, and the polarisability is by Clausius and Mossotti's relation.", "The listed frequencies are harmonic, at Γ and transverse, with each degenerate set given once. Stability away from Γ wasn't calculated.", "The remaining notes are on the crystal's structure and ground state.", "The gap in r²SCAN+rVV10 is typically 20 to 30% too narrow, by our tests."], "caution": "The crystal's structure or ground state is in some doubt; see the notes after the results.", "values": {"static_permittivity": 6.34, "electronic_permittivity": 3.52, "ionic_permittivity": 2.81, "refractive_index": 1.88, "principal_refractive_indices": [1.877, 1.877, 1.877], "birefringence": 0.0, "reflectance_below_the_gap": 0.093, "electronic_polarisability_Å3_per_formula_unit": 8.39, "static_permittivity_tensor": [[6.34, 0, 0], [0, 6.34, 0], [0, 0, 6.34]], "electronic_permittivity_tensor": [[3.52, 0, 0], [0, 3.52, 0], [0, 0, 3.52]], "born_charges_e": [{"site": "Na", "mean": 0.95}, {"site": "Se", "mean": -1.9}], "infrared_active_frequencies_cm-1": [168], "permittivity_that_each_adds": [2.81], "other_optical_frequencies_cm-1": [183], "highest_polar_longitudinal_frequency_cm-1": 225}, "structure": {"cell": {"a": 6.751}, "sites": [["Na", "8c", 0.25, 0.25, 0.25], ["Se", "4a", 0, 0, 0]], "relaxed_in": "r²SCAN+rVV10", "starting_structure": "a measured one from the Crystallography Open Database"}, "ground_state": {"method": "r²SCAN+rVV10", "program": "dft", "energy_above_hull_meV_per_atom": 0, "magnetic_order": "none"}, "notes_on_the_results": {"notes": ["The ions' part of the static permittivity comes from the vibration at 168 cm⁻¹, whose kinetic energy is 63% Na and 37% Se.", "The lowest optical vibration's kinetic energy is 63% Na and 37% Se, and the highest one's 100% Na.", "The structure's symmetry forbids piezoelectricity.", "The remaining notes are on the crystal's structure and ground state.", "Learned potentials relaxed some other structures of this formula and put them higher, and DFT didn't calculate them, so one may still be lower."]}, "run_times": {"this_property": ["r²SCAN+rVV10 finite-difference Γ-point phonons with their ground state (3 atoms, 6×6×6 k-mesh): 13 s on 4 vCPUs (AMD EPYC).", "r²SCAN DFPT permittivity and Born charges with their ground state (3 atoms, 6×6×6 k-mesh, further k-points of its own for the field's response): 9 s on 4 vCPUs (AMD EPYC).", "Together these used 88 vCPU-seconds."]}}